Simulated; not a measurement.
{"formula": "SrSn3Sb4", "space_group": "Pnma", "property": "relaxed structure and formation energy", "method": {"name": "r²SCAN+rVV10", "program": "dft", "known_error": "On compounds with a large volume per atom in our tests, it missed measured formation enthalpies by 0.06 eV per atom and volumes by 1.7% on average. Its competing phases and elements may have used one too. Put on one zero, their energies agreed within 0.13 meV per atom in nine of ten, but about one magnetic run in fifty ended in another state."}, "notes": ["A learned potential took the relaxation's first steps, and DFT finished it. No distortion of lower symmetry was looked for, except any that an order of spins or orbitals brings, so the crystal may be unstable against one.", "The values with spin–orbit coupling rest on a further run, with no atom moved. All the others leave it out.", "The hull is built from a list of measured and predicted phases of these elements, in the same method. Most of those were relaxed by a learned potential and then loosely by DFT, which in a few left the potential's cell as it was.", "A label such as Sn1 counts that element's sites, in the structure's order.", "The formation energy is relative to fcc Sr (ferromagnetic in r²SCAN+rVV10, unlike the real metal; the moments lower that metal by about 8 meV per Sr atom), grey Sn and rhombohedral Sb.", "Our list of phases has no other structure of this formula, so none was compared."], "caution": "Some of these results are doubtful; see the notes after them.", "values": {"formation_energy_eV_per_atom": -0.342, "energy_above_hull_meV_per_atom": 0, "cohesive_energy_eV_per_atom": 3.28, "band_gap_eV": 0.0, "states_at_fermi_level_per_eV_per_atom": 0.02, "unenhanced_sommerfeld_coefficient_mJ_per_K2_per_mol_of_atoms": 0.05, "density_g_per_cm3": 6.02, "volume_Å3_per_atom": 32.11, "magnetic_order": "none", "formation_energy_with_spin_orbit_eV_per_atom": -0.341, "band_gap_with_spin_orbit_eV": 0.0, "states_at_fermi_level_with_spin_orbit_per_eV_per_atom": 0.02, "dimensions_of_bonding": 3, "is_polar": false, "nearest_neighbours_Å": {"Sn–Sb": 2.8, "Sb–Sb": 2.93, "Sr–Sb": 3.36}, "neighbours": {"Sr": "8 Sb at 3.36 to 3.69 Å and 1 Sn at 3.52 Å [2 more Sn at 3.99 to 4.03 Å]", "Sn1": "3 Sb (2 at 2.93 and 1 at 2.94 Å) and 1 Sr at 3.52 Å [1 more Sr at 3.99 Å]", "Sn2": "3 Sb (2 at 2.94 and 1 at 2.97 Å) [trigonal pyramid]", "Sn3": "4 Sb (1 at 2.80, 1 at 2.82 and 2 at 2.83 Å) [tetrahedron, angles 101 to 116°]", "Sb1 and Sb3": "3 Sn at 2.80 to 2.94 Å and 2 Sr at 3.36 Å", "Sb2": "2 Sb at 2.93 Å, 1 Sn at 2.97 Å and 3 Sr (2 at 3.49 and 1 at 3.69 Å)", "Sb4": "3 Sn (2 at 2.83 and 1 at 2.94 Å) and 1 Sr at 3.56 Å"}, "shortest_distances_of_other_pairs_Å": {"Sn–Sn": 3.78}, "lowest_mixture_of_other_formulas": [{"formula": "SrSn2Sb2", "space_group": "R-3m", "share_of_atoms": 0.625, "formation_energy_eV_per_atom": -0.509, "structure_is_by_analogy": true}, {"formula": "SnSb", "space_group": "C2/m", "share_of_atoms": 0.25, "formation_energy_eV_per_atom": -0.014, "structure_is_by_analogy": true}, {"formula": "Sb", "share_of_atoms": 0.125}], "energy_above_that_mixture_meV_per_atom": -21}, "structure": {"cell": {"a": 10.132, "b": 4.374, "c": 23.186}, "sites": [["Sr", "4c", 0.0601, 0.25, 0.1308], ["Sn", "4c", 0.2757, 0.25, 0.2501], ["Sn", "4c", 0.3501, 0.25, 0.0117], ["Sn", "4c", 0.46, 0.25, 0.8494], ["Sb", "4c", 0.0366, 0.25, 0.7675], ["Sb", "4c", 0.0712, 0.25, 0.9716], ["Sb", "4c", 0.203, 0.25, 0.5928], ["Sb", "4c", 0.2086, 0.25, 0.3735]], "relaxed_in": "r²SCAN+rVV10", "before_relaxation": {"source": "a measured one from the Crystallography Open Database", "space_group": "Pnma", "cell": {"a": 10.06, "b": 4.361, "c": 22.934}, "sites": [["Sr", "4c", 0.0608, 0.25, 0.13], ["Sn", "4c", 0.2765, 0.25, 0.2502], ["Sn", "4c", 0.3495, 0.25, 0.0101], ["Sn", "4c", 0.4576, 0.25, 0.8503], ["Sb", "4c", 0.0344, 0.25, 0.7672], ["Sb", "4c", 0.0701, 0.25, 0.9709], ["Sb", "4c", 0.2017, 0.25, 0.5922], ["Sb", "4c", 0.2109, 0.25, 0.3753]]}}, "measured": ["Measured at 295 K: a = 10.060 Å, b = 4.361 Å and c = 22.934 Å (Inorganic Chemistry, 1997; COD 4323518). The relaxed volume is 2.1% larger. In the measured cell, the relaxed fractional coordinates put every atom within 0.05 Å of its measured place."], "notes_on_the_results": {"notes": ["The states at the Fermi level are averaged over about 0.1 eV. Its bands overlap so little that this average may be what gives it most of them, so they and the Sommerfeld coefficient are only rough.", "The relaxed crystal is itself among the listed phases, one from the Materials Project, and the Materials Project or the COD lists a sample in its space group.", "No moments survive from a start with parallel spins.", "It has no gap, as the valence and conduction bands overlap, by at least 0.13 eV.", "With spin–orbit coupling it has no gap, as the valence and conduction bands overlap by at least 0.15 eV. Without it there is none, as they overlap by at least 0.13 eV. The two overlaps come from different k-points, so a change in them needn't all be the coupling's.", "Its bands, in r²SCAN+rVV10, touch or overlap only slightly, and that functional can close a real gap."]}, "run_times": {"relaxation_and_ground_state": ["The learned potential PET-MAD, first guess at the structure, which DFT may not use (32 atoms): 10 s on 4 vCPUs (Intel Xeon).", "r²SCAN+rVV10 single point, 4 runs (32 atoms): from 20 s (36 k-points, light settings) to 42 s (96 k-points) on 16 vCPUs (AMD EPYC), summing to 2.1 min.", "r²SCAN+rVV10 relaxation (32 atoms, 42 k-points, 7 steps): 76 s on 16 vCPUs (AMD EPYC).", "r²SCAN+rVV10 single point with band energies, 3 runs (32 atoms, 42 k-points): from 29 s (bands at 7 k-points) to 84 s (bands at 75 k-points) on 16 vCPUs (AMD EPYC), summing to 2.5 min.", "r²SCAN+rVV10 single point with density of states (32 atoms, 24 k-points, 192-point k-mesh for the density of states): 95 s on 16 vCPUs (AMD EPYC).", "r²SCAN+rVV10+SOC single point with density of states (32 atoms, 24 k-points, 192-point k-mesh for the density of states): 37 min on 16 vCPUs (AMD EPYC).", "r²SCAN+rVV10+SOC single point with band energies (32 atoms, 24 k-points, bands at 12 k-points): 2.1 min on 16 vCPUs (AMD EPYC).", "Together these used 12 vCPU-hours."]}}